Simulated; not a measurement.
{"formula": "CrS", "space_group": "P6_3/mmc", "property": "relaxed structure and ground state", "method": {"name": "RPBE", "program": "dft", "in_general": "The crystal is relaxed with density functional theory in a plane-wave PAW code, using RPBE, a GGA functional, with spin. DFT starts from a learned potential's guess (PET-MAD or PET-OMat) where that lies near the starting structure, and from the starting structure too where the guess goes far. A few collinear magnetic orders are tried wherever a moment survives, and the relaxation keeps the starting symmetry unless such an order lowers it. All this is at 0 K, for perfectly ordered crystals, without zero-point energy, spin–orbit coupling, a Hubbard U or long-range dispersion forces.", "caveats": ["The ground state's runs didn't search the filling of the open d or f shell, so a state of lower energy, perhaps with a gap, may have been missed."]}, "caution": "Some of these results are doubtful; see the notes after them.", "values": {"volume_Å3_per_atom": 16.13, "density_g_per_cm3": 4.33, "formation_energy_eV_per_atom": -0.497, "band_gap_eV": 0.0, "magnetic_order": "antiferromagnetic", "net_spin_moment_μB_per_formula_unit": 0.0, "largest_atomic_spin_moment_μB": 3.17}, "structure": {"cell": {"a": 3.534, "c": 5.965}, "sites": [["Cr", "2a", 0, 0, 0], ["S", "2c", "1/3", "2/3", 0.25]], "relaxed_in": "RPBE", "starting_structure": "a measured one from the Crystallography Open Database", "before_relaxation": {"space_group": "C2/c", "cell": {"a": 3.826, "b": 5.913, "c": 6.089, "beta": 101.6}, "sites": [["Cr", "4a", 0, 0, 0], ["S", "4e", 0, 0.32, 0.25]]}}, "measured": ["The calculation began from the structure of COD 9007443 (Jellinek, Acta Crystallographica, 1957, doi:10.1107/S0365110X57002200)."], "notes_on_the_results": {"notes": ["Relaxed CrS: space group P6_3/mmc, 4 atoms in the primitive cell, 16.13 Å³ per atom, 4.33 g/cm³", "The crystal began in space group C2/c with 4 atoms in the primitive cell, and ended within 0.03 Å of this higher symmetry.", "Neighbours: Cr has 6 S at 2.53 Å and 2 Cr at 2.98 Å [CrS₆ octahedron]. S has 6 Cr at 2.53 Å.", "DFT ends in this structure both from the starting structure and from a learned potential's guess.", "Formation energy: −0.497 eV per atom, from antiferromagnetic bcc Cr (space group Im-3m) and orthorhombic S₈ (space group Fddd).", "Magnetism: antiferromagnetic, with no net moment. Spins are opposed in all of the Cr–Cr pairs at 2.98 Å and in 2/3 at 3.53 Å. The moments within atomic spheres, whose radii are about 0.4 of each atom's shortest bond and so grow with it, are Cr ±3.17 μB.", "This is the lowest state found from 14 collinear starts. On the structure relaxed from parallel spins, rougher runs with fewer k-points give the states these energies in meV per Cr, by the share of Cr–Cr pairs that are opposed: this order (all at 2.97 Å, 2/3 at 3.56 Å, 1/3 at 4.64 Å and 1/3 at 6.17 Å), −123; all at 2.97 Å, 2/3 at 3.56 Å, 1/3 at 4.64 Å and 2/3 at 6.17 Å, −110; half at 2.97 Å, 2/3 at 3.56 Å, half at 4.64 Å and 2/3 at 6.17 Å, −74; half at 2.97 Å, 2/3 at 3.56 Å, half at 4.64 Å and 1/3 at 6.17 Å, −64; parallel, 0. With each relaxed and with the full k-points, this state lies 129 meV per Cr below parallel spins. The list leaves out further states, from −36 up.", "By our own fit to the orders' energies, the couplings compete. So a non-collinear order, which this search leaves out, may be lower on the undistorted crystal, although this order's distortion can make up for that.", "This order shifts atoms by up to 0.08 Å, which is averaged out in the structure above. Before that averaging, Cr has 6 S (2 at 2.49, 2 at 2.52 and 2 at 2.57 Å).", "Band gap (RPBE): none, so it is a metal. The density of states at the Fermi level, averaged over about 0.1 eV, is 0.54 per eV per atom."], "on_the_method": {"caveats": ["By our own fit to the orders' energies, the couplings compete. So a non-collinear order, which this search leaves out, may be lower on the undistorted crystal, although this order's distortion can make up for that."]}}, "run_times": {"this_calculation": ["RPBE single point, 17 runs (spin-polarised): from 6 s (4 atoms, 168 k-points) to 17 s (8 atoms, 250 k-points, light settings) on 4 vCPUs (AMD EPYC), summing to 2.7 min.", "RPBE single point, 6 runs (spin-polarised): from 5 s (8 atoms, 270 k-points, light settings) to 26 s (16 atoms, 864 k-points) on 16 vCPUs, summing to 64 s.", "RPBE relaxation, 11 runs (spin-polarised): from 6 s (8 atoms, 300 k-points, 5 steps) to 73 s (8 atoms, 1,728 k-points, 5 steps) on 16 vCPUs, summing to 4.0 min.", "RPBE relaxation, 2 runs (4 atoms, spin-polarised): 8 s (216 k-points, 4 steps) and 15 s (256 k-points, 7 steps) on 4 vCPUs (AMD EPYC).", "RPBE single point with band energies (16 atoms, 864 k-points, bands at 174 k-points, spin-polarised): 39 s on 16 vCPUs (Intel Xeon).", "Together these used 1.7 vCPU-hours."]}}